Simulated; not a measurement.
{"formula": "Ni2SbTe", "space_group": "P-6m2", "property": "optical response and colour of a metal", "method": {"name": "r²SCAN", "program": "dft", "known_error": "In our tests on 21 metals, its reflectance near 633 nm missed the measured one by 4 percentage points in the median, but by 19 to 28 in copper, TiN and AuAl₂, and in an earlier test by 38 in VN."}, "notes": ["The spectrum is that of independent particles, without local fields or spin–orbit coupling. The free electrons' damping isn't calculated, but taken as 0.1 eV. The transitions between bands are smeared by 0.1 eV, and their lifetimes, which would smooth peaks and dips, are left out.", "A reflectance is a flat surface's at normal incidence, and the colour is that of its mirror reflection in daylight. They and ε are means over polarisations. The film is free-standing and has that mean ε, and the sunlight is AM1.5G. The sphere is far smaller than the wavelength, and a value for a range is a mean over photon energy. The dip is the lowest clear local minimum from 390 to 750 nm, and its place is only rough.", "The lowest plasmon is taken as the first energy at which ε₁ rises through zero with an ε₂ under 2, or under 5 if that zero is sharp. The strongest peak of energy loss can lie far higher. Over 8 eV ε₁ often grazes zero, so the plasmon can be many eV wide, and another zero could have counted. Its energy hasn't been tested against measurement."], "values": {"unscreened_plasma_energy_of_free_electrons_eV": 5.42, "least_unscreened_plasma_energy_over_polarisations_eV": 5.15, "polarisation_of_plasmon_and_onset": "none, as they are those of the mean ε", "lowest_plasmon_eV": 18.51, "interband_onset_eV": null, "reflectance_percent": {"450 nm": 37, "550 nm": 60, "633 nm": 64, "650 nm": 65}, "permittivity_at_633_nm": {"ε1": -7.4, "ε2": 15}, "dip_in_reflectance": {"wavelength_nm": 440, "reflectance_percent": 36}, "interband_ε2": {"0.5 eV": 109, "0.75 eV": 64, "1 eV": 38, "1.25 eV": 29, "1.5 eV": 21, "2 eV": 14, "3 eV": 11, "5 eV": 8.0}, "plasmonic_quality_−ε1/ε2_at_633_nm": 0.51, "colour_CIELAB": {"L*": 81, "a*": -2, "b*": 20, "C*": 20}, "sunlight_absorbed_by_an_opaque_piece_percent": 34, "daylight_through_a_10_nm_film_percent": 33, "width_of_hyperbolic_range_eV": 0.0, "absorption_of_a_small_sphere_in_water_um2_per_um3": {"400 to 700 nm": 22, "700 to 1350 nm": 4.2}, "mean_interband_ε2_from_800_to_2500_nm": 48}, "structure": {"cell": {"a": 3.966, "c": 5.201}, "sites": [["Ni", "2g", 0, 0, 0.2464], ["Sb", "1c", "1/3", "2/3", 0], ["Te", "1f", "2/3", "1/3", 0.5]], "relaxed_in": "r²SCAN", "starting_structure": "a calculated one from the Materials Project"}, "ground_state": {"method": "r²SCAN", "program": "dft", "energy_above_hull_meV_per_atom": 42, "magnetic_order": "none"}, "notes_on_the_results": {"notes": ["The free electrons' plasma energy is 5.42 eV (5.6 across c and 5.1 along c). The mean ε₁ first rises through zero at 2.74 eV, but with an ε₂ of 8.1 that is too damped to count as a plasmon. The lowest zero that is sharp, or has little loss, is the plasmon at 18.51 eV.", "Up to 8 eV, the mean ε₂ of the transitions between bands has local peaks of 108 at 0.5 eV and 15 at 3.5 eV. It is already over 1 at 0.3 eV, the lowest energy that is looked at, so no onset is given. A clear window, in which it stays under 1 just above the plasmon, is looked for only where the plasmon lies under 5 eV.", "At 633 nm, by axis, ε is −5.1 + 18i across c and −12 + 7.4i along c. Depending on the polarisation, it reflects 58% across c and 76% along c, a contrast of 18 points.", "Between 0.5 and 5 eV, a small sphere of it in water absorbs with its most prominent peak at 2.46 eV, where its cross-section for each volume is 31 μm² per μm³ and ε is −1.9 + 4.8i for the polarisation that absorbs most. By 5 eV that cross-section has risen further, to 67. The sphere's plasmon needs ε₁ near −3.5 and a small ε₂.", "From 7.28 eV to 7.66 eV, ε₁ is negative for one polarisation and positive for another, and that is the widest of several such stretches. But to count as hyperbolic it has to be larger in size than ε₂ in both, and no such range is 0.05 eV wide. Within that stretch it comes nearest at 7.36 eV, where ε is 0.17 + 5.0i across c and −1.7 + 6.1i along c."]}, "run_times": {"this_property": ["r²SCAN single point with independent-particle optics (4 atoms, 1,089 k-points, 66 bands, k·p interpolation between the k-points): 28 s on 4 vCPUs (AMD EPYC)."]}}